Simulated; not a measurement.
{"material": "Fm-3m TiC(100) on Im-3m Mo(100)", "family": "joints between two conductors", "design": {"substrate": "Mo", "film": "TiC", "fit": 1}, "method": "One abrupt interface between two stoichiometric slabs in vacuum, at 0 K, with the film strained to the substrate. Indices are on the axes of each space group's standard setting. Each crystal was relaxed beforehand in r²SCAN+rVV10 in VASP. The learned potential PET-MAD ranked its faces and endings, and with D3 chose the arrangement, and but for magnetic metals and some other magnets set the film's thinning and inner displacements and each slab's far face, which DFT holds as they are. r²SCAN+rVV10 in our DFT code (PAW, 480 eV, dipole correction) relaxed up to 6 Å on each side of the interface, and the same atoms of each slab alone, for up to three pairs of endings. The values are those of the pair with the highest work of separation less the cost of its two cuts, which is the potential's less what the bare slabs gain in DFT.", "check_against_measurements": {"summary": "The works were compared with published values for 30 pairs. The 6 pairs of solid elements, whose values rest on estimated surface energies, were 0.27 J/m² off (root mean square), but the 24 of a metal on a carbide, nitride or boride, mostly measured as liquid drops and then raised by 28% (the median by which the solid metals' calculated surface energies exceed their liquids' measured surface tensions), were 1.3 J/m² too high on average, and their differences hardly beat predicting none (1.15 against 1.26 J/m²). The work functions of 41 faces, nearly all of elements, were 0.31 eV off, and 0.11 eV too low on average. Works between other compounds, and the distance, are unchecked. About a fifth of the library was added after this comparison: most of its magnets, ordered alloys and semimetals, every crystal of over 24 atoms, and those with Pr, Nd or a noble gas.", "properties": {"work of separation": {"bar": "missed, with an error in a change of 1.18 J/m², against a bar of 0.45 and 1.44 for predicting no change", "least_change_taken_as_resolved": "1.45 J/m²"}, "contact potential": {"bar": "missed, with an error in a change of 0.41 eV, against a bar of 0.30 and 0.82 for predicting no change", "least_change_taken_as_resolved": "0.45 eV"}}}, "warnings": ["Nothing tests how far the two crystals would react in time, or whether this interface could be grown. Other faces, endings or oxygen contents can give very different values."], "substrate": {"formula": "Mo", "space_group": "Im-3m", "lattice_lengths_A": [3.149, 3.149, 3.149], "face": "(100)", "cells_in_the_ending": 1, "outer_planes_before_relaxing": "Mo, Mo at 1.6 Å", "bare_work_function_eV": 3.88}, "film": {"formula": "TiC", "space_group": "Fm-3m", "lattice_lengths_A": [4.326, 4.326, 4.326], "face": "(100)", "cells_in_the_ending": 1, "outer_planes_before_relaxing": "TiC, TiC at 2.2 Å", "on_the_relaxed_bare_face": "each element's outermost atom lies at a depth of 0.0 Å for C and 0.1 Å for Ti", "note": "The lattice lengths are the unstrained crystal's, and the bare levels the strained film's.", "bare_work_function_eV": 4.59}, "fit": "1 cell of TiC(100) on 1 of Mo(100), with [01-1] along [001], in 9.9 Å² and 20 atoms; the film is strained by +2.9% and +2.9% in the plane and −1.2% along its normal", "values": {"work_of_separation_J_per_m2": 5.41, "shortest_distance_across_A": 2.05, "contact_potential_eV": 0.71}, "standard_errors": {}, "definitions": {"work_of_separation_J_per_m2": "The energy to part the interface into two relaxed slabs, with the film still strained.", "shortest_distance_across_A": "The shortest distance between an atom of the substrate and one of the film.", "contact_potential_eV": "The film's work function less the substrate's, on the bare faces that join."}, "search": ["the learned potential PET-MAD, with D3's dispersion, relaxed 32 placings, and has a work of separation of 5.97 J/m² for this one", "TiC ends, before relaxing and in one cell of its face, in TiC, TiC at 2.2 Å"], "other_endings": [], "bonding": "shortest distance across 2.05 Å (C–Mo, the film's atom first); contacts within 1.17 times their covalent radii and 0.7 Å of both atoms' shortest: C–Mo 10.1 per nm² at 2.05 Å, Ti–Mo 10.1 per nm² at 3.53 Å", "structure": {"cell_A": [[3.149, 0.0, 0.0], [0.0, 3.149, 0.0], [0.0, 0.0, 38.4]], "symbols": "Mo Mo Mo Mo Mo Mo Mo Mo Ti C Ti C Ti C Ti C Ti C Ti C", "substrate_atoms": 8, "positions_from_the_learned_potential_A": [[1.58, 1.58, 7.48], [0.0, 0.0, 8.84], [1.58, 1.58, 10.5], [0.0, 0.0, 12.03], [1.57, 1.57, 13.64], [3.15, 0.0, 15.16], [1.57, 1.57, 16.82], [3.14, 0.0, 18.26], [3.14, 0.0, 30.82], [1.57, 1.57, 30.92], [1.57, 1.58, 28.76], [3.14, 3.15, 28.78], [3.14, 0.0, 26.64], [1.57, 1.57, 26.65], [1.57, 1.58, 24.5], [3.14, 3.15, 24.51], [3.14, 0.0, 22.38], [1.57, 1.58, 22.36], [1.57, 1.58, 20.28], [3.14, 0.0, 20.26]], "relaxed_positions_A": [[1.58, 1.58, 7.48], [0.0, 0.0, 8.84], [1.58, 1.58, 10.5], [0.0, 0.0, 12.03], [1.57, 1.57, 13.62], [3.15, 0.0, 15.15], [1.57, 1.58, 16.78], [3.15, 0.0, 18.19], [3.14, 0.0, 30.83], [1.57, 1.58, 30.92], [1.57, 1.58, 28.77], [3.14, 3.15, 28.79], [3.14, 0.0, 26.65], [1.57, 1.58, 26.66], [1.57, 1.58, 24.52], [3.14, 3.15, 24.52], [3.14, 0.0, 22.4], [1.57, 1.58, 22.37], [1.57, 1.58, 20.31], [3.15, 0.0, 20.24]], "largest_force_eV_per_A": 0.064}, "run_times": ["structure search with the learned potential PET-MAD and D3 (20 atoms): 79 s on 16 vCPUs (AMD EPYC).", "r²SCAN+rVV10 relaxation of a slab in our DFT code, 3 runs (8 to 20 atoms): 19 to 47 s each on 16 vCPUs (AMD EPYC).", "r²SCAN+rVV10 single point of a slab in our DFT code, 3 runs (8 to 20 atoms): 7 to 30 s each on 16 vCPUs (AMD EPYC, Intel Xeon)."]}